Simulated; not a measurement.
{"formula": "Ba2Zn5Al3", "space_group": "P-4m2", "property": "plasma frequency and Fermi velocity", "method": {"name": "r²SCAN", "program": "The DFT code and BoltzTraP2 26.3.1", "known_error": "In our tests on 28 metals, its plasma frequencies missed the measured ones by 13% in the median and were mostly too high, most of all in the magnets Fe and FeSn, at 1.7 and 2.6 times the measured."}, "notes": ["BoltzTraP2 interpolated the bands from 594 irreducible k-points. The sums over the Fermi surface are at 300 K, without spin–orbit coupling. The plasma frequency is Drude's, unscreened. All electrons are taken to have one mean free path λ, which isn't calculated. Correlations that make electrons heavier are left out."], "structure": {"cell": {"a": 4.546, "c": 10.869}, "sites": [["Ba", "2g", 0, 0.5, 0.2427], ["Zn", "1a", 0, 0, 0], ["Zn", "1b", 0.5, 0.5, 0], ["Zn", "1c", 0.5, 0.5, 0.5], ["Zn", "2g", 0, 0.5, 0.8827], ["Al", "1d", 0, 0, 0.5], ["Al", "2g", 0, 0.5, 0.6342]], "relaxed_in": "r²SCAN", "starting_structure": "a calculated one from the Alexandria database"}, "values": {"plasma_frequency_eV": 4.33, "rms_fermi_velocity_1e5_m_per_s": 5.37, "resistivity_times_mean_free_path_1e-16_ohm_m2": 15.8, "lowest_plasma_frequency_eV": 3.55, "highest_plasma_frequency_eV": 4.67, "resistivity_times_mean_free_path_along_best_axis_1e-16_ohm_m2": 13.2, "resistivity_times_mean_free_path_along_worst_axis_1e-16_ohm_m2": 26.6}, "ground_state": {"method": "r²SCAN", "program": "dft", "energy_above_hull_meV_per_atom": 59, "magnetic_order": "none"}, "notes_on_the_results": {"notes": ["The plasma frequency is 4.67 eV in the ab plane and 3.55 along c, with a root mean square of 4.33. On their own k-mesh, these sums have 0.56 states per eV and atom at the Fermi level.", "The resistivity times λ is 13.2 × 10⁻¹⁶ Ω m² in the ab plane and 26.6 along c, with a harmonic mean of 15.8."]}, "run_times": {"this_property": ["r²SCAN single point with band energies (10 atoms, 196 k-points, bands at 40 k-points): 19 s on 4 vCPUs (AMD EPYC).", "r²SCAN single point with band energies, 6 runs (10 atoms, 196 k-points): from 9 s (bands at 105 k-points) to 20 s (bands at 320 k-points) on 16 vCPUs (AMD EPYC), summing to 1.7 min.", "BoltzTraP2, band interpolation and Boltzmann transport, 4 runs (10 atoms, 6 bands): from 4 s (40 irreducible k-points) to 8 s (594 irreducible k-points) on 4 vCPUs (Intel Xeon), summing to 22 s.", "Together these used 29 vCPU-minutes."]}}